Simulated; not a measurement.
{"formula": "Be3Al2Si6O18", "space_group": "P6/mcc", "property": "an insulator's onset of absorption, refractive index and limiting solar efficiency", "method": {"name": "an absorption spectrum, starting from the crystal as relaxed in r²SCAN", "program": "dft", "settings": {"gap": "own", "wavelength": 589, "thickness": 500}, "run_in": "r²SCAN", "by_quantity": ["optical gap: r²SCAN with independent particles and r²SCAN's gap, where absorption reaches 1 per μm; by direct transitions alone, 1.06 eV above the indirect gap", "birefringence: r²SCAN with independent particles and r²SCAN's gap, at 589 nm; in size", "birefringence: r²SCAN with independent particles and r²SCAN's gap, at long wavelengths; in size", "electronic permittivity: r²SCAN with independent particles and r²SCAN's gap; a mean over directions", "refractive index: r²SCAN with independent particles and r²SCAN's gap, at 589 nm; a mean over directions", "refractive index: r²SCAN with independent particles and r²SCAN's gap, at long wavelengths; a mean over directions"], "in_general": "Direct transitions are summed as independent particles, usually on r²SCAN's bands, and all are moved by one shift, to the chosen method's least direct gap. Excitons, local fields, phonons and spin–orbit coupling are left out. Abbe numbers are typically a quarter too high, and absorption near the edge is often only half the measured. The DFT code gives the shifted dielectric function and the gap's transitions, from few k-points, since it interpolates by k·p theory. Our own scripts work out the absorption, indices, Kane energy and a film's limiting efficiency under NREL's ASTM G173 spectrum."}, "values": {"photon_energy_at_which_absorption_reaches_1_per_μm_in_eV": "7.2 (by direct transitions alone, 1.06 eV above the indirect gap)", "height_of_the_onset_of_absorption_above_the_band_gap_in_eV": 1.06, "Kane_energy_of_the_transition_across_the_least_direct_gap_in_eV": 0.0, "spread_of_the_onset_of_absorption_between_polarisations_in_eV": 0.31, "absorption_coefficient_at_589_nm_in_per_μm": 0, "limiting_solar_efficiency_of_a_film_500_nm_thick_in_%": 0, "refractive_index_at_589_nm": 1.58, "refractive_index_at_589_nm_if_that_lies_below_the_direct_gap": 1.58, "long-wave_refractive_index_by_independent_particles": 1.57, "electronic_permittivity_by_independent_particles": 2.46, "birefringence_at_589_nm": 0.003, "birefringence_at_589_nm_if_that_lies_below_the_direct_gap": 0.003, "long-wave_birefringence_by_independent_particles": 0.003, "Abbe_number": 75.4}, "structure": {"cell": {"a": 9.215, "c": 9.212}, "sites": [["Be", "6f", 0.5, 0, 0.25], ["Al", "4c", "1/3", "2/3", 0.25], ["Si", "12l", 0.1157, 0.3881, 0], ["O", "12l", 0.0738, 0.7633, 0], ["O", "24m", 0.1453, 0.4991, 0.1454]], "relaxed_in": "r²SCAN", "starting_structure": "a measured one from the Crystallography Open Database"}, "notes_on_the_results": {"notes": ["Optical spectrum by independent particles, in the DFT code with r²SCAN, without excitons, local fields, phonons or spin–orbit coupling. The least direct gap is the same as in r²SCAN, 6.22 eV. The band gap in r²SCAN is 6.14 eV, and without phonons nothing is absorbed between the two.", "The transition across r²SCAN's least direct gap, at Γ, is forbidden or nearly so: its Kane energy 2|p|²/m is under 0.01 eV. The first one at that point whose mean Kane energy is 1 eV or more lies 1.09 eV higher.", "Averaged over polarisations, absorption reaches 1 per μm (10⁴ cm⁻¹) at 7.20 eV, which is 1.06 eV above the band gap of 6.14 eV, and 10 per μm at 8.32 eV. At 589 nm (2.10 eV) there is none. Direct absorption that is under 1 per μm, but can still matter in a thick piece, begins at the least direct gap of 6.22 eV.", "Some polarisation reaches 1 per μm at 7.01 eV, and at 7.31 eV all of them do, a spread of 0.31 eV. By axis, it is first reached at 7.31 eV across c and 7.01 eV along c.", "Up to 13 eV, the mean ε₂ has a peak of 3.3 at 11.2 eV.", "With the ions held, the mean permittivity is 2.46 in the static limit, for a long-wave index of 1.57 and a birefringence of 0.003. At 589 nm the mean refractive index is 1.58, with a birefringence of 0.003. The mean index rises by 0.0077 from 656 to 486 nm, for an Abbe number of 75.4.", "So wide a gap takes little sunlight: a film 500 nm thick would have a limiting efficiency of 0.0%."]}, "run_times": {"this_calculation": ["r²SCAN single point with independent-particle optics, 2 runs (58 atoms, 3×3×3 k-mesh): 11 s (1 k-point for the optics, 109 empty bands) and 7.1 min (164 empty bands) on 16 vCPUs (AMD EPYC)."]}}